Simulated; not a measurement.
{"formula": "Pd5Au", "space_group": "C2/m", "property": "relaxed structure and formation energy", "method": {"name": "r²SCAN", "program": "dft", "known_error": "On alloys and other crystals with few anions or none in our tests, it missed measured formation enthalpies by 0.05 eV per atom and volumes by 1.5% on average. Its competing phases and elements may have used any of our builds. Put on one zero, their energies agreed within 0.13 meV per atom in nine of ten, but about one magnetic run in fifty ended in another state."}, "notes": ["A learned potential took the relaxation's first steps, and DFT finished it. No distortion of lower symmetry was looked for, except any that an order of spins or orbitals brings, so the crystal may be unstable against one.", "The values with spin–orbit coupling rest on a further run, with no atom moved and the spins started along c. All the others leave it out.", "The hull is built from a list of measured and predicted phases of these elements, in the same method. Most of those were relaxed by a learned potential and then loosely by DFT, which in a few left the potential's cell as it was.", "In our tests the cohesive energies of 22 transition metals missed by 0.4 eV per atom on average, and a compound carries its elements' errors in proportion.", "The states at the Fermi level are averaged over about 0.1 eV.", "A label such as Pd1 counts that element's sites, in the structure's order.", "The formation energy is relative to fcc Pd (ferromagnetic in r²SCAN, unlike the real metal; the moments lower that metal by about 10 meV per Pd atom) and fcc Au."], "caution": "Some of these results are doubtful; see the notes after them.", "structure": {"cell": {"a": 4.832, "b": 8.381, "c": 4.83, "beta": 109.33}, "sites": [["Pd", "2a", 0, 0, 0], ["Pd", "4g", 0, 0.3318, 0], ["Pd", "4h", 0, 0.1664, 0.5], ["Au", "2d", 0, 0.5, 0.5]], "relaxed_in": "r²SCAN", "before_relaxation": {"source": "a calculated one from the Alexandria database", "space_group": "C2/m", "cell": {"a": 4.865, "b": 8.447, "c": 4.894, "beta": 109.3}, "sites": [["Pd", "2a", 0, 0, 0], ["Pd", "4g", 0, 0.3318, 0], ["Pd", "4h", 0, 0.1663, 0.5], ["Au", "2d", 0, 0.5, 0.5]]}}, "values": {"formation_energy_eV_per_atom": -0.03, "energy_above_hull_meV_per_atom": 7, "cohesive_energy_eV_per_atom": 4.02, "band_gap_eV": 0.0, "states_at_fermi_level_per_eV_per_atom": 1.21, "unenhanced_sommerfeld_coefficient_mJ_per_K2_per_mol_of_atoms": 2.84, "density_g_per_cm3": 13.12, "volume_Å3_per_atom": 15.38, "magnetic_order": "ferromagnetic", "kind_of_order_is_decided_in_this_method": true, "net_moment_μB_per_formula_unit": 1.69, "formation_energy_with_spin_orbit_eV_per_atom": -0.037, "band_gap_with_spin_orbit_eV": 0.0, "states_at_fermi_level_with_spin_orbit_per_eV_per_atom": 1.38, "dimensions_of_bonding": 3, "is_polar": false, "nearest_neighbours_Å": {"Pd–Pd": 2.78, "Pd–Au": 2.79}, "neighbours": {"Pd1": "10 Pd (2 at 2.78, 4 at 2.79 and 4 at 2.80 Å) and 2 Au at 2.79 Å [cuboctahedron]", "Pd2": "10 Pd at 2.78 to 2.82 Å and 2 Au at 2.80 Å [cuboctahedron]", "Pd3": "9 Pd (2 at 2.78 and 7 at 2.79 Å) and 3 Au (2 at 2.79 and 1 at 2.80 Å) [cuboctahedron]", "Au": "12 Pd (6 at 2.79 and 6 at 2.80 Å) [cuboctahedron]"}, "lowest_mixture_of_other_formulas": [{"formula": "Pd3Au", "space_group": "Pm-3m", "share_of_atoms": 0.667, "formation_energy_eV_per_atom": -0.055, "structure_is_from": "the Materials Project"}, {"formula": "Pd", "share_of_atoms": 0.333}], "energy_above_that_mixture_meV_per_atom": 7}, "notes_on_the_results": {"notes": ["Another structure of this formula, one from Alexandria in space group Cmmm, lies 2 meV per atom below the crystal, which counts as a tie, and has nearly the same volume.", "DFT often gives a metal weak moments that the real one lacks, so this one's may not be real.", "Spin–orbit coupling's change in the states at the Fermi level is so large that it may come from a sharp peak in the density of states, and is then unreliable."]}, "run_times": {"relaxation_and_ground_state": ["The learned potential PET-MAD, first guess at the structure, which DFT may not use (6 atoms): 15 s on 4 vCPUs (AMD EPYC).", "r²SCAN single point, 4 runs (6 atoms): from 8 s (96 k-points, spin-polarised) to 23 s (10×10×10 k-mesh) on 4 vCPUs (AMD EPYC), summing to 66 s.", "r²SCAN single point (6 atoms, 10×10×10 k-mesh, spin-polarised): 14 s on 16 vCPUs (AMD EPYC).", "r²SCAN relaxation, 2 runs (6 atoms, 6 steps): 14 s (8×8×8 k-mesh, spin-polarised) and 14 s (10×10×10 k-mesh) on 16 vCPUs (AMD EPYC).", "r²SCAN single point, 4 runs (6 atoms, 8×8×8 k-mesh, spin-polarised, light settings): 47 to 86 s each on 4 vCPUs (AMD EPYC), summing to 4.3 min.", "r²SCAN single point, 20 runs (12 atoms, 256 k-points, spin-polarised, light settings): 32 s to 1.7 min each on 16 vCPUs (AMD EPYC), summing to 18 min.", "r²SCAN single point with band energies (6 atoms, 10×10×10 k-mesh, bands at 654 k-points, spin-polarised): 25 s on 16 vCPUs (AMD EPYC).", "r²SCAN single point with density of states (6 atoms, 6×6×6 k-mesh, 12×12×12 k-mesh for the density of states, spin-polarised): 10 s on 16 vCPUs (AMD EPYC).", "r²SCAN+SOC single point with density of states (6 atoms, 6×6×6 k-mesh, 12×12×12 k-mesh for the density of states): 2.4 min on 16 vCPUs (AMD EPYC).", "Together these used 6.3 vCPU-hours."]}}